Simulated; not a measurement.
{"material": "amorphous Hf₆₅Sc₃₅ oxide", "nominal_atomic_percent": {"Hf": 23.01, "O": 64.6, "Sc": 12.39}, "how_its_cells_were_made": "The learned potential PET-MAD-S 1.6 cooled 6 melts of about 98 atoms (starting temperature 4200 to 4500 K) at 93 to 290 K/ps, with its pressure corrected to DFT's, to 45% of their starting temperature, and then to 300 K in a few ps. VASP, in r²SCAN+rVV10 without spin, then relaxed each glass's atoms and volume at 0 K. Springs kept the hot anions from pairing. So fast a quench leaves more disorder than a real glass has, and the composition may really crystallise or unmix.", "cell": "Number 3 of 6. One cell's values scatter about the glass's.", "atoms_in_the_cell": {"Hf": 22, "O": 62, "Sc": 12}, "structure": {"method": "A learned potential's quench, last relaxed in r²SCAN+rVV10 by our DFT code.", "cubic_cell_side_angstrom": 10.574, "positions_angstrom": {"Hf": [[2.26, 3.52, 2.52], [5.52, 8.37, 0.13], [8.11, 2.12, 7.0], [2.96, 8.34, 7.8], [5.4, 2.38, 5.0], [8.11, 1.76, 10.46], [5.13, 5.87, 3.71], [4.97, 2.63, 9.48], [2.43, 5.11, 7.79], [7.93, 7.42, 5.01], [9.88, 0.27, 4.96], [0.44, 7.32, 5.47], [0.97, 6.09, 10.28], [7.77, 7.83, 7.97], [7.31, 10.42, 2.4], [0.65, 2.75, 10.32], [5.54, 9.49, 4.93], [5.81, 3.24, 1.83], [7.51, 5.72, 0.4], [2.63, 1.6, 7.35], [3.98, 5.72, 0.73], [0.29, 0.36, 1.82]], "O": [[9.15, 0.4, 3.07], [1.76, 1.87, 1.45], [0.91, 1.06, 6.23], [9.6, 6.27, 4.08], [3.72, 6.51, 7.18], [1.04, 0.19, 3.77], [5.6, 9.83, 1.46], [3.63, 1.39, 5.57], [8.39, 4.54, 1.76], [7.41, 7.71, 0.85], [9.31, 7.16, 6.69], [5.07, 7.53, 4.66], [0.59, 0.25, 10.3], [3.4, 5.2, 2.69], [5.88, 5.27, 1.81], [9.03, 0.29, 6.87], [6.88, 1.49, 8.76], [0.45, 4.49, 9.04], [9.13, 2.23, 5.07], [9.22, 3.82, 6.9], [1.35, 7.07, 8.5], [6.4, 0.86, 6.08], [4.16, 2.51, 2.98], [10.38, 8.92, 1.76], [0.88, 3.62, 3.86], [6.66, 3.3, 3.67], [8.24, 6.1, 9.08], [1.71, 8.68, 6.17], [5.57, 6.36, 10.11], [3.8, 8.87, 9.6], [9.78, 2.09, 1.01], [7.01, 8.88, 6.39], [1.48, 7.47, 3.75], [6.94, 6.4, 6.71], [1.98, 10.28, 8.18], [7.0, 1.69, 1.58], [8.28, 10.4, 0.51], [4.31, 9.45, 6.65], [9.57, 1.95, 8.92], [1.19, 4.36, 0.97], [3.73, 9.68, 3.8], [9.67, 8.8, 4.87], [4.25, 3.93, 8.11], [7.13, 5.83, 4.07], [4.5, 7.46, 1.76], [1.91, 6.98, 1.19], [6.49, 3.32, 6.54], [2.86, 5.48, 9.71], [2.54, 9.98, 1.45], [4.34, 1.06, 8.31], [0.78, 5.49, 6.37], [6.75, 3.51, 10.38], [6.55, 9.01, 9.06], [9.4, 8.87, 8.82], [4.67, 4.5, 5.12], [9.77, 6.59, 0.58], [2.27, 2.18, 9.3], [2.01, 3.39, 6.81], [5.82, 0.61, 3.68], [4.21, 3.72, 0.53], [7.19, 8.89, 3.77], [4.41, 1.24, 0.32]], "Sc": [[2.75, 0.17, 10.11], [5.87, 10.45, 7.77], [8.44, 4.33, 3.65], [9.7, 5.43, 7.75], [5.47, 5.09, 6.86], [2.83, 8.29, 2.48], [9.14, 8.6, 0.2], [0.34, 3.32, 5.72], [10.44, 10.57, 8.36], [2.42, 10.3, 5.13], [0.03, 7.05, 2.45], [4.15, 0.52, 2.22]]}}, "density": {"method": "The volume that VASP's r²SCAN+rVV10 gave after the learned potential's quench.", "known_error": "It was 4% from the measured density (root mean square) in 45 oxide glasses and dense films.", "g_per_cm3": 7.67}, "thermal_conductivity": {"method": "Calculated by the harmonic theory of Allen and Feldman, in r²SCAN+rVV10 without spin, by our plane-wave PAW DFT code. That relaxed the cell's atoms again at its volume, to 0.003 eV/Å, and found its force constants by perturbation theory, at 500 eV and Γ. They were interpolated to 4×4×4 wavevectors, with the long-ranged forces of the Born charges. A mode's diffusivity sums its couplings to the others by the heat flux, and we gave that sum's delta function a Gaussian's standard deviation of 1.2 meV, which is four spacings of the lower half of the modes. The modes have Bose–Einstein statistics, and the structure is frozen at every temperature. Anharmonicity, the long free paths of sound waves, any electrons' heat and a film's interfaces are left out.", "known_error": "It usually reads low, and it failed its check on films. For about 55 bulk oxide glasses at room temperature, it gave a median 0.8 of the measured value, and 0.65 to 1.1 for eight in ten. About a quarter of those were measured as diffusivities, which we multiplied by our own heat capacities. For 19 oxide and nitride films the median was 0.8 too, but that range was 0.5 to 1.6, and it predicted the changes between one laboratory's films no better than assuming none. In–Zn and In–Ga–Zn oxides read 0.45 to 0.75, and no oxide of Hf or Zr could be checked. Other temperatures are nearly unchecked, and the cold values can be much lower still, as Si₃N₄'s was at 100 K.", "at_300_k_w_per_m_k": 0.854, "along_x_y_and_z_at_300_k_w_per_m_k": [0.824, 0.825, 0.913], "by_temperature_w_per_m_k": {"100 K": 0.402, "150 K": 0.572, "200 K": 0.699, "250 K": 0.79, "300 K": 0.854, "400 K": 0.934, "500 K": 0.978, "600 K": 1.0}}, "dielectric_response": {"method": "Perturbation theory in r²SCAN+rVV10 by our DFT code, on a shifted 2×2×2 mesh, with the ions' part from the harmonic modes at Γ. One soft mode can dominate that part in a cell.", "known_error": "These weren't themselves checked against measurements. In 356 oxide cells both constants were a median 2% above those of a method in VASP, whose static constant erred by about 25% against measured oxides. That one was 1.6 to 1.8 times too high for five of nine films with much La or Zr, and only 0.4 to 0.6 of the four highest measured constants, those of Nb₂O₅, SrTa₂O₆, LaLuO₃ and a bismuth borate.", "electronic_dielectric_constant": 4.37, "static_dielectric_constant": 24.6, "mean_born_charges_e": {"Hf": 5.0, "O": -2.5, "Sc": 3.77}}, "notes_on_the_results": {"remarks": ["1 of the 6 melts showed Bragg peaks at first, and ended amorphous only when cooled again, faster."]}, "run_times": ["r²SCAN+rVV10 relaxation, perturbation theory with a field and Allen–Feldman sums in our DFT code (96 atoms): 766 s on 16 vCPUs (AMD EPYC)."]}